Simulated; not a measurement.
{"formula": "Na3PrAc2Te6", "space_group": "C2/m", "property": "relaxed structure and formation energy", "method": {"name": "r²SCAN+rVV10", "program": "our DFT code", "known_error": "On compounds with a large volume per atom in our tests, it missed measured formation enthalpies by 0.06 eV per atom and volumes by 1.7% on average."}, "notes": ["A learned potential took the relaxation's first steps, and DFT finished it. No distortion of lower symmetry was looked for, except any that an order of spins or orbitals brings, so the crystal may be unstable against one.", "The values with spin–orbit coupling rest on a further run, with no atom moved. All the others leave it out. In our tests on six compounds, our DFT code and VASP differed by 0.01 eV per atom on average in the coupling's effect on the formation energy.", "The hull is built from a list of measured and predicted phases of these elements, in the same method. Most of those were relaxed by a learned potential and then loosely by DFT, which in a few left the potential's cell as it was.", "A label such as Na1 counts that element's sites, in the structure's order.", "The formation energy is relative to bcc Na, double hcp Pr, fcc Ac and trigonal Te.", "Our list of phases has no other structure of this formula, so none was compared.", "Pr is calculated as trivalent, with its 4f electrons held in the core, so their moment and levels are left out. Its PAW file is pslibrary's, regenerated with an added f projector that was set by agreement with VASP.", "Holding 4f in the core leaves false steps in formation energy from one lanthanide to the next. The energy above the hull mostly cancels these steps. A frozen 4f shell overstates the lanthanides' contraction. In our r²SCAN tests against measured cells, insulators' volumes were typically 2% too large with Pr or Nd and 1 to 2% too small with Dy to Tm, against 0.5% too large with Y, La or Lu.", "Actinium has no stable isotope, so this crystal is radioactive.", "The gap in r²SCAN+rVV10 is typically 20 to 30% too narrow, by our tests.", "With spin–orbit coupling a gap in r²SCAN+rVV10 is usually too narrow, so it needn't be nearer the real one than the gap without.", "Its values with spin–orbit coupling are our DFT code's without it, plus the changes that VASP finds in r²SCAN, since our DFT code can't add it with our PAW files that hold 4f electrons in the core."], "values": {"formation_energy_eV_per_atom": -1.622, "energy_above_hull_meV_per_atom": 4, "band_gap_eV": 1.73, "gap_is_direct": false, "least_direct_gap_eV": 1.85, "density_g_per_cm3": 5.6, "volume_Å3_per_atom": 35.33, "magnetic_order_without_4f_moments": "none", "formation_energy_with_spin_orbit_eV_per_atom": -1.603, "band_gap_with_spin_orbit_eV": 1.49, "least_direct_gap_with_spin_orbit_eV": 1.63, "dimensions_of_bonding": 3, "is_polar": false, "nearest_neighbours_Å": {"Pr–Te": 3.22, "Na–Te": 3.24, "Ac–Te": 3.3}, "neighbours": {"Na1": "6 Te (2 at 3.26 and 4 at 3.34 Å) [NaTe₆ octahedron]", "Na2": "6 Te (3 at 3.24, 2 at 3.26 and 1 at 3.34 Å) [NaTe₆ octahedron]", "Pr": "6 Te (2 at 3.22 and 4 at 3.23 Å) [PrTe₆ octahedron]", "Ac": "6 Te at 3.30 to 3.33 Å [AcTe₆ octahedron]", "Te1": "1 Pr at 3.22 Å, 3 Na (2 at 3.24 and 1 at 3.34 Å) and 2 Ac at 3.31 Å", "Te2": "3 Na at 3.26 Å and 3 Ac (2 at 3.32 and 1 at 3.33 Å)", "Te3": "2 Pr at 3.23 Å, 3 Na (1 at 3.24 and 2 at 3.34 Å) and 1 Ac at 3.30 Å"}, "lowest_mixture_of_other_formulas": [{"formula": "NaAcTe2", "space_group": "R-3m", "share_of_atoms": 0.667, "formation_energy_eV_per_atom": -1.651, "structure_is_by_analogy": true}, {"formula": "NaPrTe2", "space_group": "Fd-3m", "share_of_atoms": 0.333, "formation_energy_eV_per_atom": -1.577, "structure_is_from": "the Materials Project"}], "energy_above_that_mixture_meV_per_atom": 4}, "structure": {"cell": {"a": 20.101, "b": 4.683, "c": 9.202, "beta": 101.73}, "sites": [["Na", "2a", 0, 0, 0], ["Na", "4i", 0.3331, 0, 0.6668], ["Pr", "2c", 0, 0, 0.5], ["Ac", "4i", 0.3347, 0, 0.17], ["Te", "4i", 0.1635, 0, 0.5755], ["Te", "4i", 0.1656, 0, 0.0857], ["Te", "4i", 0.4979, 0, 0.7406]], "relaxed_in": "r²SCAN+rVV10", "before_relaxation": {"source": "a calculated one from the Alexandria database", "space_group": "C2/m", "cell": {"a": 20.342, "b": 4.715, "c": 9.324, "beta": 102.24}, "sites": [["Na", "2a", 0, 0, 0], ["Na", "4i", 0.3334, 0, 0.668], ["Pr", "2c", 0, 0, 0.5], ["Ac", "4i", 0.3346, 0, 0.1706], ["Te", "4i", 0.1626, 0, 0.5773], ["Te", "4i", 0.1664, 0, 0.0826], ["Te", "4i", 0.4989, 0, 0.7383]]}}, "notes_on_the_results": {"notes": ["Through its 6 Te, Na1 shares edges with 6 Na, 2 Pr and 4 Ac, and corners with 4 Pr and 2 Ac. Through its 6 Te, Na2 shares edges with 6 Na, 2 Pr and 4 Ac, and corners with 1 Pr and 5 Ac. Through its 6 Te, Pr shares edges with 6 Na, 2 Pr and 4 Ac, and corners with 6 Na. Through its 6 Te, Ac shares edges with 6 Na, 2 Pr and 4 Ac, and corners with 6 Na.", "No moments survive from a start with parallel spins.", "The band gap is indirect, from a point near k = (0, 0.06, 0) to the zone-boundary point k = (1, 0, 0). The least direct gap lies at a point near k = (0.42, 0, 0.06). Here k is in the reciprocal axes of the conventional cell.", "In VASP's r²SCAN, the gap with spin–orbit coupling is 1.52 eV, against 1.76 eV without it. Its band edges weren't searched for again with spin–orbit coupling, so its gap with that may be too wide."]}, "run_times": {"relaxation_and_ground_state": ["The learned potential PET-OMat, first guess at the structure, which DFT may not use (12 atoms): 8 s on 4 vCPUs (AMD EPYC).", "Our DFT code, r²SCAN+rVV10 single point (12 atoms, 25 k-points, spin-polarised): 1.9 min on 4 vCPUs (Intel Xeon).", "Our DFT code, r²SCAN+rVV10 relaxation, 2 runs (12 atoms): 46 s (96 k-points, 2 steps) and 1.9 min (25 k-points, 7 steps) on 16 vCPUs (Intel Xeon).", "Our DFT code, r²SCAN+rVV10 single point with band energies, 2 runs (12 atoms, 25 k-points): 22 s (bands at 34 k-points) and 25 s (bands at 62 k-points) on 16 vCPUs (Intel Xeon).", "Our DFT code, r²SCAN+rVV10 single point with band energies, 2 runs (12 atoms, 25 k-points, bands at 10 k-points): 53 to 72 s each on 4 vCPUs (Intel Xeon)."]}}